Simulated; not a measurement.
{"property": "how strain changes a hop's barrier", "host": "anatase TiO2", "formula": "TiO2", "defect": "an interstitial Cu", "symbol": "Cu_i", "method": "Plane-wave PAW DFT, in a supercell of 162 sites with one k-point away from Γ, Gaussian smearing of 0.01 eV and no symmetry, at 0 K and without vibrations, dispersion or spin–orbit coupling. The starts are the lowest form and the highest saddle of the lowest path for long-range travel that a search with elastic bands had found in r²SCAN, without strain and with an older build. r²SCAN relaxed the atoms to 0.005 eV/Å without strain, and to 0.01 at each strain of the series. The saddle, to twice those forces, came from a minimum-mode search that tested its curvature and order once but not its ends, and was mostly followed by relaxations across that mode and our own Newton steps along it. HSE06 and PBEsol each moved the atoms again, without strain. Each method has its own lattice and elastic constants, and its cutoff's middle is 570 eV in r²SCAN, 510 eV in HSE06 and 510 eV in PBEsol. Each relaxed cell was searched for lower electronic states, with an open shell's net spin held. A strained one starts from the unstrained structure and magnetic order, so another form may come lower under strain. Dipoles come from the stress less the perfect supercell's, averaged over the defect's own symmetry. Charged formation energies have Kumagai and Oba's correction, with r²SCAN's static permittivity and its slope in the strain. Their dipoles take the band edge's own slope, in place of the program's estimated offset. A barrier is a plain difference of energies.", "known_error": "This kind missed its check against measurements. The main methods missed five measured migration volumes, all small, by 93% of their mean size on average. Only one was in a host with a gap, germanium, where r²SCAN has the right sign but over twice the size. No saddle's anisotropy was checked. A migration volume can depend on the supercell's size, mostly in oxides and Ge. In r²SCAN a larger supercell changed 13 of 77 migration volumes by over 10% and 0.5 Å³, with a median of 19% among those. Ten of them were among the 32 in oxides, and two among the five in Ge.", "definitions": "Strain and stress are positive in tension. The conventional cell's a lies along x and its b in the plane of x and y, and tensors are listed as xx, yy, zz, yz, xz and xy. The elastic dipole is minus the formation energy's slope in the strain, with the atoms' chemical potentials fixed. The relaxation volume is that energy's slope in the pressure, where 1 Å³ is 6.24 meV/GPa. It's the crystal's change of volume at a fixed number of sites. An atom's listed neighbours are only its nearest, and may leave out bonds that are over about a tenth longer. A charged defect's values depend on where its electrons go, and have the Fermi level tied to the valence band's top unless they name the conduction band. Where a strain splits either edge, dipoles and slopes take its mean. The barrier is the saddle's energy over the lowest form's, which needn't lie beside it, and leaves out the defect's formation. The migration dipole is the saddle's less the mean over the lowest form's orientations, and a positive migration volume means that pressure raises the barrier. Under biaxial strain the crystal is a film on the named plane with a free face, and under uniaxial stress a bar along the named direction with free sides, both by linear elasticity. Slopes are for the printed orientation under each equivalent plane or direction. The series takes at each sign the one that lowers the energy most, as if the defect could turn, and does so for the form and the saddle separately, so it gives the easiest copy of this hop, which needn't be enough for long-range travel. The barrier's slopes hold only while a strain splits the lowest form's orientations by less than kT.", "notes": ["This host's static permittivity grows quickly under tension, and its inverse is extrapolated linearly, so charged states' values there are less sure.", "This charge needn't be the stable one at a given Fermi level.", "All the methods share a supercell and k-point that needn't have the host's symmetry. Where an unpaired electron has nearly equal orbitals to choose from, that can pick one or turn the dipole."], "host_crystal": {"space_group": "I4_1/amd", "a_b_c_Å": {"r²SCAN": [3.777, 3.777, 9.581], "HSE06": [3.759, 3.759, 9.586], "PBEsol": [3.77, 3.77, 9.553]}, "volume_per_atom_Å3": {"r²SCAN": 11.39, "HSE06": 11.29, "PBEsol": 11.31}, "bulk_modulus_GPa": {"r²SCAN": 189, "HSE06": 201, "PBEsol": 181}, "elastic_constants_in_r²SCAN_GPa": {"C11": 363, "C12": 159, "C13": 152, "C33": 209, "C44": 51, "C66": 65}, "band_gap_eV": {"r²SCAN": 2.52, "HSE06": 3.71, "PBEsol": 2.1}, "gap_under_pressure_meV_per_GPa": {"r²SCAN": -3.4, "HSE06": -1.3, "PBEsol": -7.5}}, "lowest_form": {"charge": 2, "net_spin_μB": 1, "structure_in_r²SCAN": {"point_group_within_0.04_Å": "-42m", "in_words": "One Cu lies between the sites, with 4 O at 1.90 Å. The largest moments, in μB, are 0.61 on Cu.", "nearest_atoms_Å": ["Cu 0.00 0.00 0.00", "O -1.87 0.00 0.34", "O 0.00 -1.87 -0.34", "O 0.00 1.87 -0.34", "O 1.87 0.00 0.34"]}, "Bader_charges_and_volumes_in_r²SCAN": "Cu +1.14 e and 9.5 Å³; the perfect host's O -1.19 e and 13.6 Å³; the perfect host's Ti +2.37 e and 6.9 Å³", "elastic_dipole_eV": {"r²SCAN": [12.3, 12.3, 7.4, 0.0, 0.0, 0.0], "HSE06": [12.9, 12.9, 7.4, 0.0, 0.0, 0.0], "PBEsol": [11.5, 11.5, 7.6, 0.0, 0.0, 0.0]}, "relaxation_volume_Å3": {"r²SCAN": 7.7, "HSE06": 7.6, "PBEsol": 7.7}, "relaxation_volume_with_the_Fermi_level_at_the_conduction_band_Å3": {"r²SCAN": 6.6, "HSE06": 7.2, "PBEsol": 5.3}}, "saddle": {"charge": 2, "net_spin_μB": 1, "structure_in_r²SCAN": {"point_group_within_0.04_Å": "-1", "in_words": "One Cu lies between the sites, with 2 O at 1.87 Å, 2 O at 2.09 Å and 4 Ti at 2.62 Å. The largest moments, in μB, are 0.61 on Cu.", "nearest_atoms_Å": ["Cu 0.00 0.00 0.00", "O 0.01 0.99 -1.58", "O -0.01 -0.99 1.58", "O 1.72 0.91 0.75", "O -1.72 -0.91 -0.75", "Ti -2.05 -1.02 1.28", "Ti -2.05 1.04 -1.26", "Ti 2.05 -1.04 1.26", "Ti 2.05 1.02 -1.28"]}, "Bader_charges_and_volumes_in_r²SCAN": "Cu +1.17 e and 8.7 Å³", "elastic_dipole_eV": {"r²SCAN": [18.2, 6.8, 9.7, -0.2, -2.1, -1.1], "HSE06": [19.3, 7.3, 9.8, -0.3, -2.0, -1.1], "PBEsol": [16.7, 6.7, 9.7, -0.1, -2.3, -1.3]}, "relaxation_volume_Å3": {"r²SCAN": 9.0, "HSE06": 8.9, "PBEsol": 9.1}, "relaxation_volume_with_the_Fermi_level_at_the_conduction_band_Å3": {"r²SCAN": 7.9, "HSE06": 8.5, "PBEsol": 6.7}}, "hop": {"largest_moves_between_its_ends": "Cu by (0.0, 1.9, 2.4) Å", "barrier_eV": {"r²SCAN": 0.92, "HSE06": 0.96, "PBEsol": 0.81}, "migration_dipole_eV": {"r²SCAN": [5.9, -5.5, 2.3, -0.2, -2.1, -1.1], "HSE06": [6.4, -5.6, 2.5, -0.3, -2.0, -1.1], "PBEsol": [5.2, -4.8, 2.1, -0.1, -2.3, -1.3]}, "migration_volume_Å3": {"r²SCAN": 1.3, "HSE06": 1.3, "PBEsol": 1.3}, "slopes_of_the_barrier": {"meV_per_%_of_biaxial_strain": {"(0 0 1)": {"r²SCAN": 30, "HSE06": 27, "PBEsol": 29}}, "meV_per_%_of_strain_under_uniaxial_stress": {"[1 0 0]": {"r²SCAN": -56, "HSE06": -62, "PBEsol": -47}, "[0 1 0]": {"r²SCAN": 80, "HSE06": 83, "PBEsol": 71}}}, "classical_rates_with_an_assumed_prefactor_of_1e13_per_s": {"at_400_°C": {"log10_of_hops_per_s": {"r²SCAN": 6.1, "HSE06": 5.8, "PBEsol": 6.9}, "factor_at_1_GPa_of_pressure": {"r²SCAN": 0.87, "HSE06": 0.87, "PBEsol": 0.86}, "range_of_the_methods_in_decades": 1.1}}}, "agreement_of_the_methods": "Each of the defect's volumes and slopes has 3 methods. Of the 8 that aren't close to zero, they agree on every sign, and their range is a median 12% of the largest size.", "series_in_r²SCAN": {"hydrostatic_pressure": {"volume_change_%": [-1.5, 0.0, 1.5], "pressure_GPa": [2.9, 0.0, -2.78], "lowest_form": {"mean_distance_from_Cu_to_its_4_nearest_O_Å": [1.9, 1.902, 1.905]}, "saddle": {"mean_distance_from_Cu_to_its_4_nearest_O_Å": [1.971, 1.977, 1.983]}, "barrier_eV": [0.942, 0.917, 0.895]}, "biaxial_strain_on_(0 0 1)": {"strain_%": [-2.0, -1.0, 0.0, 1.0, 2.0], "stress_GPa": [-5.89, -2.97, 0.0, 3.04, 6.17], "volume_change_per_unit_strain": 0.54, "lowest_form": {"mean_distance_from_Cu_to_its_4_nearest_O_Å": [1.892, 1.897, 1.902, 1.908, 1.914]}, "saddle": {"mean_distance_from_Cu_to_its_4_nearest_O_Å": [1.957, 1.967, 1.977, 1.987, 2.062]}, "barrier_eV": [0.835, 0.883, 0.917, 0.942, 0.951]}, "uniaxial_stress_along_[1 0 0]_unless_another_is_named": {"strain_%": [-1.0, 0.0, 1.0], "stress_GPa": [-2.46, 0.0, 2.42], "volume_change_per_unit_strain": 0.22, "lowest_form": {"mean_distance_from_Cu_to_its_4_nearest_O_Å": [1.9, 1.902, 1.904]}, "saddle": {"direction": ["[0 1 0]", null, "[1 0 0]"], "mean_distance_from_Cu_to_its_4_nearest_O_Å": [1.972, 1.977, 1.981]}, "barrier_eV": [0.836, 0.917, 0.863]}}, "run_times": ["r²SCAN relaxation and search for lower states of the perfect supercell, in the DFT code (162 atoms): 199 s on 8 vCPUs (AMD EPYC).", "r²SCAN relaxation and search for lower states, in the DFT code (163 atoms): 370 s on 8 vCPUs (AMD EPYC).", "r²SCAN relaxations and searches for lower states under strain of the perfect supercell, in the DFT code, 4 runs (162 atoms): 384 to 749 s each on 8 vCPUs (AMD EPYC).", "r²SCAN relaxations and searches for lower states under strain, in the DFT code (163 atoms): 2,291 s on 8 vCPUs (AMD EPYC).", "r²SCAN saddle search and search for lower states, in the DFT code (163 atoms): 2,521 s on 8 vCPUs (AMD EPYC).", "r²SCAN saddle searches and searches for lower states under strain, in the DFT code (163 atoms): 4,368 s on 8 vCPUs (AMD EPYC).", "HSE06 relaxation and search for lower states of the perfect supercell, in the DFT code (162 atoms): 39 s on one H200.", "HSE06 relaxation and search for lower states, in the DFT code (163 atoms): 43 s on one H200.", "HSE06 saddle search and search for lower states, in the DFT code (163 atoms): 45 s on one H200.", "PBEsol relaxation and search for lower states of the perfect supercell, in the DFT code (162 atoms): 100 s on 8 vCPUs (AMD EPYC).", "PBEsol relaxation and search for lower states, in the DFT code (163 atoms): 245 s on 8 vCPUs (AMD EPYC).", "PBEsol saddle search and search for lower states, in the DFT code (163 atoms): 308 s on 8 vCPUs (AMD EPYC)."]}